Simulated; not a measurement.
{"formula": "Au4ZnSn", "space_group": "P2/m", "property": "relaxed structure and formation energy", "method": {"name": "r²SCAN", "program": "dft", "known_error": "On alloys and other crystals with few anions or none in our tests, it missed measured formation enthalpies by 0.05 eV per atom and volumes by 1.5% on average. Its competing phases and elements may have used any of our builds. Put on one zero, their energies agreed within 0.13 meV per atom in nine of ten, but about one magnetic run in fifty ended in another state."}, "notes": ["A learned potential took the relaxation's first steps, and DFT finished it. No distortion of lower symmetry was looked for, except any that an order of spins or orbitals brings, so the crystal may be unstable against one.", "The values with spin–orbit coupling rest on a further run, with no atom moved. All the others leave it out.", "The hull is built from a list of measured and predicted phases of these elements, in the same method. Most of those were relaxed by a learned potential and then loosely by DFT, which in a few left the potential's cell as it was.", "In our tests the cohesive energies of 22 transition metals missed by 0.4 eV per atom on average, and a compound carries its elements' errors in proportion.", "The states at the Fermi level are averaged over about 0.1 eV.", "A label such as Au1 counts that element's sites, in the structure's order.", "The formation energy is relative to fcc Au, hcp Zn and grey Sn.", "Our list of phases has no other structure of this formula, so none was compared.", "r²SCAN puts grey tin, the reference for Sn, about 0.1 eV per atom too far below white tin, the metal (against the real difference in Mehl et al., arXiv:2010.07168). So a metal's formation energy can be about 0.1 eV too high for each Sn atom, as our fit to measured intermetallics also finds, with a wide scatter. That changes its energy above the hull only where elemental Sn is a competing phase."], "structure": {"cell": {"a": 3.661, "b": 3.573, "c": 8.433, "beta": 92.4}, "sites": [["Au", "2m", 0.0309, 0, 0.68], ["Au", "2n", 0.4504, 0.5, 0.1578], ["Zn", "1a", 0, 0, 0], ["Sn", "1h", 0.5, 0.5, 0.5]], "relaxed_in": "r²SCAN", "before_relaxation": {"source": "a calculated one from the Alexandria database", "space_group": "P2/m", "cell": {"a": 3.662, "b": 3.629, "c": 8.569, "beta": 92.52}, "sites": [["Au", "2m", 0.023, 0, 0.6791], ["Au", "2n", 0.4609, 0.5, 0.1579], ["Zn", "1a", 0, 0, 0], ["Sn", "1h", 0.5, 0.5, 0.5]]}}, "values": {"formation_energy_eV_per_atom": -0.068, "energy_above_hull_meV_per_atom": 75, "cohesive_energy_eV_per_atom": 3.14, "band_gap_eV": 0.0, "states_at_fermi_level_per_eV_per_atom": 0.28, "unenhanced_sommerfeld_coefficient_mJ_per_K2_per_mol_of_atoms": 0.66, "density_g_per_cm3": 14.64, "volume_Å3_per_atom": 18.37, "magnetic_order": "none", "formation_energy_with_spin_orbit_eV_per_atom": -0.065, "band_gap_with_spin_orbit_eV": 0.0, "states_at_fermi_level_with_spin_orbit_per_eV_per_atom": 0.29, "dimensions_of_bonding": 3, "is_polar": false, "nearest_neighbours_Å": {"Au–Au": 2.7, "Au–Zn": 2.71, "Au–Sn": 2.88}, "neighbours": {"Au1": "1 Zn at 2.71 Å, 5 Au (2 at 2.89, 2 at 2.91 and 1 at 3.03 Å) and 4 Sn (2 at 2.94 and 2 at 3.00 Å)", "Au2": "5 Au (1 at 2.70, 2 at 2.89 and 2 at 2.91 Å), 4 Zn (2 at 2.74 and 2 at 3.04 Å) and 1 Sn at 2.88 Å", "Zn": "10 Au (2 at 2.71, 4 at 2.74 and 4 at 3.04 Å)", "Sn": "10 Au (2 at 2.88, 4 at 2.94 and 4 at 3.00 Å)"}, "shortest_distances_of_other_pairs_Å": {"Zn–Zn": 3.57, "Sn–Sn": 3.57}, "lowest_mixture_of_other_formulas": [{"formula": "Au3Zn", "space_group": "Cmce", "share_of_atoms": 0.667, "formation_energy_eV_per_atom": -0.149, "structure_is_from": "the Materials Project"}, {"formula": "AuSn", "space_group": "P6_3/mmc", "share_of_atoms": 0.333, "formation_energy_eV_per_atom": -0.13, "structure_is_from": "the Materials Project"}], "energy_above_that_mixture_meV_per_atom": 75}, "notes_on_the_results": {"notes": ["No lower state came from starting with parallel spins."]}, "run_times": {"relaxation_and_ground_state": ["The learned potential PET-MAD, first guess at the structure, which DFT may not use (6 atoms): 13 s on 4 vCPUs (AMD EPYC).", "r²SCAN single point, 5 runs (6 atoms): from 9 s (294 k-points, light settings) to 27 s (840 k-points) on 4 vCPUs (AMD EPYC), summing to 77 s.", "r²SCAN relaxation, 2 runs (6 atoms): 9 s (360 k-points, 7 steps) and 27 s (840 k-points, 10 steps) on 16 vCPUs (AMD EPYC).", "r²SCAN single point with band energies (6 atoms, 432 k-points, bands at 538 k-points): 9 s on 16 vCPUs (AMD EPYC).", "r²SCAN single point with density of states (6 atoms, 168 k-points, 1,344-point k-mesh for the density of states): 9 s on 16 vCPUs (AMD EPYC).", "r²SCAN+SOC single point with density of states (6 atoms, 168 k-points, 1,344-point k-mesh for the density of states): 25 s on 16 vCPUs (Intel Xeon).", "Together these used 27 vCPU-minutes."]}}